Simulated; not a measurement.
{"formula": "CaSbAs", "space_group": "Cmcm", "property": "orbital make-up of the electronic states", "method": {"name": "r²SCAN+rVV10, with Löwdin's projections of the states", "program": "our DFT code", "known_error": "In our tests on 61 crystals, our DFT code and VASP agreed within 0.05 eV on a centre and 1 point on a share nine times in ten, but another choice of orbitals often changes a share by 10 to 60% of itself, and typically moves a centre by 0.1 eV, or by 0.3 for an early metal's d and 0.7 for a metal's p."}, "notes": ["Our DFT code projects the states on free atoms' orbitals, made orthogonal by Löwdin's method, and our own script averages over energy, so counts and shares are approximate.", "A shell's centre is the mean energy of the middle 80% of its filled states, over all its element's atoms, and its marks are the means around their 10% and 90% points. Its count includes its share of the bonds, so a formally empty shell has one too.", "Energies are from the Fermi level, and states are counted down to −17 eV. A shell may have gaps between its marks, so its centre is a mean and needn't be a level. Weight in a distant band can pull a mark far out, and the centre too.", "Densities of states are of both spins, and are converged to about 5%, except beside narrow peaks and in dips. Those at the Fermi level are averaged over about 0.1 eV, so beside a steep edge they take in its tail.", "The rest of the states lies in shells that aren't named, such as most elements' outer s, or in no orbital, as between the atoms. Most metals' empty p shells aren't projected on, so their neighbours' counts and shares take in part of that weight.", "The empty d shell of Ca is projected on for the shares, and not for the counts.", "The d shell of Ca is wide enough to take in part of the neighbours' states, so its weight at the Fermi level can be too high.", "These states are calculated without spin–orbit coupling, which would split Sb 5p."], "values": {"filled_shells": {"Sb 5s": {"electrons_per_atom": 1.8, "centre_eV": -9.15, "lower_mark_eV": -11.6, "upper_mark_eV": -4.0}, "Sb 5p": {"electrons_per_atom": 3.7, "centre_eV": -2.73, "lower_mark_eV": -7.0, "upper_mark_eV": -0.7}, "As 4s": {"electrons_per_atom": 1.8, "centre_eV": -10.92, "lower_mark_eV": -13.2, "upper_mark_eV": -5.7}, "As 4p": {"electrons_per_atom": 3.9, "centre_eV": -3.13, "lower_mark_eV": -6.4, "upper_mark_eV": -1.0}}, "states_at_the_fermi_level_per_eV_per_atom": 0.32, "mean_states_per_eV_per_atom_in_ranges_from_the_fermi_level": {"−1.5 to 0 eV": 0.45, "−0.3 to 0 eV": 0.31, "0 to 0.3 eV": 0.24, "0 to 1.5 eV": 0.29}, "shares_at_the_fermi_level_percent": {"Sb 5p": 39, "As 4p": 32, "Ca 3d": 18, "Sb 5s": 5, "As 4s": 3, "the rest": 4}, "states_at_the_fermi_level_per_eV_per_atom_of_its_element": {"Ca 3d": 0.17, "Sb 5s": 0.045, "Sb 5p": 0.37, "As 4s": 0.026, "As 4p": 0.3}}, "structure": {"cell": {"a": 4.306, "b": 16.96, "c": 4.191}, "sites": [["Ca", "4c", 0, 0.0974, 0.25], ["Sb", "4c", 0, 0.7435, 0.25], ["As", "4c", 0, 0.4573, 0.25]], "relaxed_in": "r²SCAN+rVV10", "starting_structure": "a calculated one from the Alexandria database"}, "ground_state": {"method": "r²SCAN+rVV10", "program": "our DFT code", "energy_above_hull_meV_per_atom": 60, "magnetic_order": "none"}, "notes_on_the_results": {"notes": ["Within 1.5 eV of the Fermi level the density of states, per eV and atom and averaged over about 0.1 eV, is highest (0.67) at the lower end of that range. Within 1.5 eV of the Fermi level it is lowest (0.19) at +0.30 eV."]}, "run_times": {"this_property": ["Our DFT code, r²SCAN+rVV10 single point with density of states, 2 runs (6 atoms, 9×9×9 k-mesh, 16×16×16 k-mesh for the density of states): 17 to 31 s each on 16 vCPUs (AMD EPYC).", "Of these, the runs added for the analysis of the shells (methods run: r²SCAN+rVV10) used 4.5 vCPU-minutes.", "Of these, the runs added for the analysis of the Fermi level (methods run: r²SCAN+rVV10) used 8.3 vCPU-minutes.", "A calculation may also rest on runs that weren't added for it."]}}